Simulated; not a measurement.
{"formula": "LuMn4Al8", "space_group": "I4/mmm", "property": "vacancy", "of": {"defect": "Mn vacancy", "charge": 0}, "method": {"name": "r²SCAN supercell, relaxed in a fixed cell", "program": "dft", "known_error": "In 25 pure metals the vacancy's energy was 0.3 eV from the measured one on average and up to 1.1 eV off; no alloy or metallic compound was checked, and of magnetic compounds only two oxides, whose O vacancies were 0.3 and 0.9 eV too high."}, "notes": ["It is in an antiferromagnetic supercell of 52 atoms that repeats every 10.1 Å.", "In the compound the chemical potential of Mn is at most its element's, and wherever it is lower, the vacancy costs less by as much.", "The remaining notes are on the crystal's structure and ground state.", "A non-collinear magnetic order, of which none was calculated, may be lower.", "r²SCAN can give a metal moments that are too large, or that the real one lacks, and can choose the wrong order."], "caution": "The crystal's structure or ground state is in some doubt; see the notes after the results.", "values": {"formation_energy_with_its_atom_put_in_its_element_eV": 1.87, "the_same_with_no_atom_moved_eV": 1.95, "element_as": "antiferromagnetic δ-Mn (space group Im-3m, lower in r²SCAN than its usual form)", "change_of_net_moment_muB": 3.3}, "structure": {"cell": {"a": 8.835, "c": 5.066}, "sites": [["Lu", "2a", 0, 0, 0], ["Mn", "8f", 0.25, 0.25, 0.25], ["Al", "8i", 0.3405, 0, 0], ["Al", "8j", 0.2804, 0.5, 0]], "relaxed_in": "r²SCAN", "starting_structure": "a calculated one from the Materials Project"}, "ground_state": {"method": "r²SCAN", "program": "dft", "energy_above_hull_meV_per_atom": 0, "magnetic_order": "antiferromagnetic"}, "notes_on_the_results": {"notes": ["Relaxing moves the nearest atoms: 2 Mn by under 0.01 Å; 8 Al by 0.01 Å inwards on average.", "A learned potential (PET-OMat) gave DFT its first guess, and found no other low minimum by pushing the atoms around this vacancy.", "The remaining notes are on the crystal's structure and ground state.", "Against the structure on which the magnetic orders were first compared, the lowest one's relaxation strains the crystal by up to 2.5%."]}, "run_times": {"this_property": ["The learned potential PET-OMat, relaxations of a supercell with a vacancy (51 atoms, 1 defect position): 21 s on 16 vCPUs (Intel Xeon).", "r²SCAN relaxation in a fixed cell, 2 runs (3×3×3 k-mesh, spin-polarised, 4 steps): 41 s (51 atoms) and 47 s (52 atoms) on 16 vCPUs (AMD EPYC).", "r²SCAN single point, 3 runs (spin-polarised): from 31 s (51 atoms, 3×3×3 k-mesh) to 2.7 min (51 atoms, 192 k-points) on 16 vCPUs (AMD EPYC), summing to 3.8 min.", "r²SCAN single point (26 atoms, 54 k-points, spin-polarised): 25 s on 4 vCPUs (AMD EPYC).", "Together these used 92 vCPU-minutes.", "Its runs, timed or not, include those on the perfect crystal, but not any shared ones behind its element's energy."]}}